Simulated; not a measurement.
{"title": "A matched pair for the selective deposition of HfO₂: HfCp(NMe₂)₃, with no inhibitor, on Cu(111) and on fluorinated SiO₂", "precursor": "HfCp(NMe₂)₃ [(cyclopentadienyl)tris(dimethylamido)hafnium]", "series": ["Selective deposition: each precursor, with no inhibitor, on two surfaces. The first is bare Cu(111), and the second is amorphous SiO₂ with 4.1 F per nm²", "Selective deposition: HfCp(NMe₂)₃ [(cyclopentadienyl)tris(dimethylamido)hafnium], with no inhibitor, on two surfaces. The first is bare Cu(111), and the second is each member in turn"], "method": "Plane-wave PAW DFT, on periodic slabs. Learned potentials quenched any glass and proposed the poses and paths, and r²SCAN+rVV10 refined the lowest, so it gives the structures, bond lengths and charges. The other functionals' energies are single points on those structures, with hybrids only where the slab has a gap. A lower pose or path may exist, and only a few sorts of first reaction were searched.", "known_errors": "Such calculations failed our test of whether they predict a measured selectivity. A kinetic rule, which we fixed beforehand, turned their energies into a call of growth on one surface, on the other, or with no selectivity. It was right for 22 of 50 published cases (44%), where always saying “no selectivity” is right for 25. Of the 25 selective cases it got 6 and had 3 backwards, and it called 9 of the other 25 selective. Where all the functionals agreed it was right for 19 of 38. On 24 further cases it got 11, as does that same guess. This tests the slabs, the energies and that rule together, and says nothing of any one energy's accuracy. The simpler comparisons of rates that are given here weren't tested themselves, and neither they nor the methods' agreement should be read as a forecast of whether or where a film grows. Each surface is one small, ideal patch, which is taken to stay as it is. A rate is that of the most reactive site that was found, however scarce, so a face with few such sites can seem as reactive as one with many. Steps, grain boundaries, dirt, later reactions, the precursor's decomposition in the gas and the growth of nuclei are left out, so a ratio of first steps' rates isn't a film's selectivity. This method's transition states missed our check against measurements: r²SCAN+rVV10 put 18 of 19, mostly of small molecules on silicon and metals, lower against the gas than experiments do, and was off by 0.38 eV on average (76% of their mean size, or 3.7 decades in a rate at 250 °C), and rev-vdW-DF2 by 0.30 eV (59%). A second check judged r²SCAN+rVV10's mean errors by pass marks that we fixed beforehand. Its measurements are mostly of small molecules, and its desorptions mostly of weakly bound ones, near 200 K. The 55 free-energy barriers to desorption from metals were 22% off, mostly too high, which passes, but is no better than guessing one value for all (rev-vdW-DF2 was 30% off, mostly too low, and misses). Without Au and Ag r²SCAN+rVV10's error is 32%, which would miss. The 31 on bare oxides and graphite were 18% off, which passes (rev-vdW-DF2 was 29% off, and misses). The 20 prefactors of desorption were 1.5 decades off, mostly too high, which only just passes, but is no better than guessing one value for all. The 16 free-energy barriers to a first reaction on metals were 26% off, mostly too low, which misses (rev-vdW-DF2 was 26% off, mostly too low, and misses). The 14 free-energy barriers to a layer's decomposition on metals were 51% off, mostly too high, which misses, and is no better than guessing one value for all (rev-vdW-DF2 was 50% off, and misses). The worst was four times too high, in a perfect layer that left its fragments no free site, and 3 more layers gave no value. The 10 chances that a precursor reacts at a collision were 4.2 decades off, too high in 8, which misses, and is no better than guessing one value for all (rev-vdW-DF2 was 4.0 decades off, too high in 8, and misses). About half of those references are our estimates from the dose that saturates a face, whereas the calculation is for its best site. The 12 chances that H₂ or CH₄ reacts at a collision with a metal were 1.6 decades off, too high in 12, which passes (rev-vdW-DF2 was 1.0 decades off, too high in 10, and passes). The 43 full layers' densities were 27% off, which misses. On metals the outcome was right for 42 of 43 molecules that react on heating, and 18 of 27 that leave whole, which misses. Another 5 of its slowest cases hadn't ended. No rate was checked for a precursor of Mo, Ru or Hf, on a native oxide, or for any precursor on a layer. The fluorinated SiO₂ slab isn't in its lowest form. The values here count from the slab as it was prepared, unless they say otherwise.", "definitions": "Energies are electronic ones, in eV, with no zero-point term. A binding energy, a top and a reaction energy count from the surface and the molecule apart, and are negative where they lie lower. A reaction's top is its highest saddle, or what stands in for one, and its products may lie higher still. Its barrier is that top above the whole molecule's bound state, as it's given. No barrier was searched between that state and the gas or a path's start, so the desorption barrier is taken as the binding's size. A reaction's values are those of the site where its path was followed, and its product may lie lower at another. A table of the fastest reaction's rates takes each method's own fastest at each temperature. A star marks what is bound to the surface, and ·H a molecule or ligand that has taken up a hydrogen.", "rates": {"about": "Rates are by transition-state theory, from each named method's energies on r²SCAN+rVV10's structures, with a value for each temperature. The spread is the range of the methods' logarithms. rev-vdW-DF2 and optB88-vdW are close kin, so their agreement shows little. Gases are ideal, with their translation, rigid rotation, symmetry number and spin. Calculated vibrations are r²SCAN+rVV10's harmonic ones, of the whole molecule and of the surface's light atoms that it engages. A small imaginary one counts as real, and any under 50 cm⁻¹ is raised to that. Estimated vibrations come from a rule of ours, which turns a gas's rigid motions into soft vibrations and is fitted to calculated ones, so their prefactors are only typical ones. On 919 calculated states, most of them outside that fit, it misses the free energy's thermal part by 12% on average (about 13-fold in a rate at 280 °C), and by far more with bulky ligands, so it's shifted to match a like calculated state where there is one. Every site is taken to cover 0.2 nm², to match the calculated one, to ignore its neighbours and to trap each molecule that strikes it while it's empty. Desorption follows from that by detailed balance. “At once” marks a constant over kT/h, about 10¹³ s⁻¹, where this theory fails and no spread is given. A reaction's rate is how fast an unreacted site is converted for good, if that were its only reaction. A product can fall back until its by-product leaves, or until a further step uses it up, which is assumed to take a second. Only the time that a site spends unreacted is counted, so a rate can exceed that step's. An H atom that splits off an arriving molecule on a metal is assumed not to return. The rate includes the wait for a molecule, so it can't exceed the collisions, and methods that all reach that limit may still differ on the barrier. Tunnelling, other conformers and a weakly bound molecule's free gliding are left out, so the spread isn't the whole error. These are single steps on an ideal face, and not rates of growth.", "celsius": [150, 250, 350], "pressures_Pa": {"precursor": 10}}, "surfaces": {"Cu(111)": {"is": "bare Cu(111)", "work_function_eV": {"r²SCAN+rVV10": 4.93}}, "fluorinated SiO₂": {"is": "amorphous SiO₂ with 4.1 F per nm²", "note": "This is one patch of 1.5 nm² of one glass, whose sites differ from each other and from other patches'. It has strained small rings, and hollows about 5 Å deep. Its highest filled level lies at its back.", "slab's_band_edges_from_the_vacuum_eV": {"r²SCAN+rVV10": {"highest_filled": -8.84, "lowest_empty": -2.35}, "HSE06-D3(BJ)": {"highest_filled": -9.82, "lowest_empty": -2.16}}}}, "precursor_on_the_clean_surfaces": {"Cu(111)": {"cell": "0.88 nm², 64 atoms before the gas, 4×4 k-points and 510 eV", "doubts": ["Some of these results are doubtful; see the notes after them."], "whole_molecule": {"held_by": "3 bonds between its N and the face's Cu and 3 bonds between its Hf and the face's Cu", "shortest_distances_Å": {"its N to the face's Cu": 2.24, "its Hf to the face's Cu": 3.09}, "its_most_stretched_bond": "Hf–N, by 4%", "bader_charge_of_the_bound_molecule_e": 0.0, "binding_energy_eV": {"r²SCAN+rVV10": -1.37, "rev-vdW-DF2": -0.8, "optB88-vdW": -1.01, "spread": "0.57 eV (42%)"}, "vibrations": "calculated", "desorption": {"log10_prefactor_per_second_at_250_C": 21.4, "log10_rate_constant_per_second": {"r²SCAN+rVV10": [5.9, 8.9, 10.8], "rev-vdW-DF2": [12.6, "at once", "at once"], "optB88-vdW": [10.1, 12.3, "at once"], "spread": [6.7, null, null]}}}, "fastest_reaction_by_r²SCAN+rVV10_at_250_C": {"equation": "HfCp(NMe₂)₃ → C₁₁H₂₂HfN₃* + H*, by C–H scission", "doubts": ["Some of these results are doubtful; see the notes after them."], "sort": "scission of one of its C–H bonds", "lengths_at_its_top_Å": {"C–H, parting": 1.83}, "bader_charge_of_the_gas's_atoms_at_its_end_e": 0.03, "top_eV": {"r²SCAN+rVV10": -0.64, "rev-vdW-DF2": -0.34, "optB88-vdW": -0.53, "spread": "0.30 eV (47%)"}, "reaction_energy_eV": {"r²SCAN+rVV10": -0.87, "rev-vdW-DF2": -0.5, "optB88-vdW": -0.7, "spread": "0.37 eV (43%)"}, "vibrations": "calculated", "log10_prefactor_per_second_at_250_C": 15.0, "notes_on_the_results": {"doubts": ["By r²SCAN+rVV10 at 250 °C its H could return within a second, so its rate holds only if that H is carried off."]}}, "other_reactions": [{"equation": "HfCp(NMe₂)₃ → Hf(C₅H₅)(NMe₂)₂* + NMe₂*", "doubts": ["Some of these results are doubtful; see the notes after them."], "r²SCAN+rVV10": {"top_eV": -0.77, "reaction_energy_eV": -1.3}, "notes_on_the_results": {"doubts": ["At 250 °C its product mostly falls back.", "On its path the molecule comes near its periodic image, so the values include that contact."]}}, {"equation": "HfCp(NMe₂)₃ → Hf(NMe₂)₃* + C₅H₅*", "doubts": ["Some of these results are doubtful; see the notes after them."], "r²SCAN+rVV10": {"top_eV": -0.23, "reaction_energy_eV": -1.75}, "notes_on_the_results": {"doubts": ["Another proposed path, which might be lower, came to nothing in DFT.", "On its path the molecule comes near its periodic image, so the values include that contact.", "Its reaction energy is that of a lower form of the product, to which no way was calculated."]}}], "notes_on_the_results": {"doubts": ["The bound molecule comes within 2.3 Å of its periodic image, so its energy includes that contact."]}}}, "comparison": {"about": "These are calculated steps on ideal slabs, and no forecast of whether or where a film grows, even where the methods agree. A rule that we built on such steps called 22 of 50 published cases of selective deposition rightly (44%), where always saying “no selectivity” gets 25. What follows comes from the same states as the rates above. The precursor's uptake is how often an empty site gains it for at least a second. Where the bound molecule stays that long, every collision is assumed to count, less any that a calculated saddle before that state turns back. Otherwise it's the collisions times the chance of its likeliest reaction that leaves its central atom there. It has a range where a product can fall back or carry that atom off, or where the whole molecule, if it ignored its neighbours, would fill most sites but leaves within a second, as the further step that uses that state up takes a second or no time. Where r²SCAN+rVV10 has a by-product leave within that second, its calculated exit is the further step, and gives no range.", "log10_of_the_precursor's_uptake_on_Cu(111)_over_that_on_fluorinated SiO₂": {"r²SCAN+rVV10": ["4.9 to 7.7", "4.8 to 9.4"], "rev-vdW-DF2": [5.3, "4.5 to 6.7", "4.0 to 8.2"], "optB88-vdW": [3.0, "3.1 to 4.9", "3.0 to 6.7"]}, "at_250_C": "By r²SCAN+rVV10, on Cu(111) the precursor is taken up by reacting (HfCp(NMe₂)₃ → C₁₁H₂₂HfN₃* + H*, by C–H scission), at about 10^4 s⁻¹. On Cu(111) that holds only if the H that it loses doesn't return, which is unlikely unless it reacts further, as the step is uphill in free energy even with that H gone as H₂. On fluorinated SiO₂ the precursor is taken up by reacting (HfCp(NMe₂)₃ → Hf(C₅H₅)(NMe₂)₂* + NMe₂*, opening one of the face's Si–O bonds), at about 10^-4 s⁻¹, or at about 10^-1 s⁻¹ if that product, which can fall back, is used up at once. On fluorinated SiO₂ that reaction may have an easier way than the one that is given, so the rate may be too low. On fluorinated SiO₂ the precursor also reacts and leaves again (F* + HfCp(NMe₂)₃ → NMe₂* + Hf(C₅H₅)F(NMe₂)₂), at very roughly 10^-2 s⁻¹, which doesn't deposit its central atom but changes the face. Its calculated uptake is at least tenfold faster on Cu(111) by all 3 methods."}, "run_times": {"about": "Measured hours of all the calculations that this pair draws on, most of which other records share. A card is a GPU.", "programs": ["dft", "dft", "PET-MAD-S 1.6.0", "dft-python", "simple-dftd3 1.7"], "r²SCAN+rVV10": {"core_hours": 1132.74}, "rev-vdW-DF2": {"core_hours": 47.15}, "optB88-vdW": {"core_hours": 43.4}, "HSE06-D3(BJ)": {"core_hours": 13.41, "card_hours": 0.01}, "ωB97M-V": {"core_hours": 59.28, "card_hours": 0.01}, "searches, and other runs": {"core_hours": 283.22, "card_hours": 0.11}}}